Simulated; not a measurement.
{"material": "amorphous Hf₅₇Ta₄₃ oxide", "family": "amorphous high-κ oxides", "design": {"base": "Hf", "second": "Ta", "second_percent": 43, "third": null, "third_percent": 0, "fourth": null, "fourth_percent": 0, "nitrogen": 0}, "nominal_atomic_percent": {"Hf": 17.73, "O": 68.9, "Ta": 13.37}, "method": "One cell of this glass, which learned potentials quenched from the melt and DFT then relaxed. One cell's values scatter about the glass's. Springs kept the hot anions from pairing. So fast a quench leaves more disorder than a real glass has, and the composition may really crystallise or unmix. VASP then calculated the cells in r²SCAN+rVV10 at one k-point, without spin. A cell counts as relaxed if no force is over 0.15 eV/Å. A learned potential proposes how the ions follow a strain or a field, and directions in which it slides are pinned. That can leave one cell's modulus a fifth too high. The moduli are Voigt's averages, an upper bound. Neighbours are counted within 1.32 times the cation's usual distance to its three nearest anions, and their means are over the cations. The mean bond length averages each kind of bond's median. The formation energy is from the elements' crystals and molecules, whose runs had their own cutoff and k-meshes, with no correction. The electrons' responses are plain r²SCAN's. The spectrum is of independent electrons on a finer mesh, with the empty bands raised by HSE06's shift. Tauc's line is fitted where α is 30,000 to 200,000 per cm, and no gap is given where it ends well below the cells' lowest transitions. The index is at 633 nm, from ε∞ in a finite field, with that spectrum's dispersion.", "check_against_measurements": {"summary": "Against measurements on dense films and bulk glasses of oxides and oxynitrides, this method's mean error, and its root-mean-square error in a change, were: density 1% low and 5% (45 cases); Young's modulus 18% low and 21% (29 cases); index 1% high and 3% (34 cases); dielectric constant κ 3% low and 37% (76 cases); Tauc gap 13% low and 23% (31 cases, and 1 with no value). Over amorphous materials of all sorts, they were 1% high and 2% for 50 bond lengths, and 1% high and 13% for 53 coordination numbers. No formation energy or thermal conductivity was compared.", "properties": {"density": {"bar": "met", "least_change_taken_as_resolved": "12%"}, "Young's modulus": {"bar": "missed, with an error in a change of 21% (23% among films), against a bar of 11% and 64% for predicting no change", "least_change_taken_as_resolved": "26%"}, "refractive index": {"bar": "missed, with an error in a change of 4.1% among films, against a bar of 3.5% and 19% for predicting no change", "least_change_taken_as_resolved": "7%"}, "dielectric constant κ": {"bar": "missed, with an error in a change of 37% (45% among films), against a bar of 15% and 90% for predicting no change", "least_change_taken_as_resolved": "57%"}, "Tauc gap": {"bar": "missed, with an error in a change of 23%, against a bar of 9% and 39% for predicting no change", "least_change_taken_as_resolved": "26%"}, "mean bond length": {"bar": "missed, with an error in a change of 2.7% among films, against a bar of 2% and 22% for predicting no change", "least_change_taken_as_resolved": "4%"}, "mean coordination number": {"bar": "missed, with an error in a change of 13% (15% among films), against a bar of 10% and 69% for predicting no change", "least_change_taken_as_resolved": "17%"}}}, "atoms_in_the_cell": {"Hf": 18, "O": 71, "Ta": 14}, "density_g_per_cm3": 8.183, "youngs_modulus_gpa": 102.184, "mean_coordination": 5.781, "mean_bond_length_angstrom": 2.025, "formation_energy_ev_per_atom": -3.38, "static_dielectric_constant": 16.515, "refractive_index": 2.05, "tauc_gap_ev": 4.874, "bulk_modulus_gpa": 87.663, "shear_modulus_gpa": 39.129, "electronic_dielectric_constant": 4.06, "hse06_gap_between_levels_at_gamma_ev": 4.565, "failures": [], "structure_from_the_learned_potential": {"cubic_cell_side_angstrom": 11.208, "positions_angstrom": {"Hf": [[0.792, 4.936, 8.113], [8.461, 10.188, 5.316], [9.837, 9.963, 0.965], [4.514, 4.151, 2.953], [6.991, 7.003, 3.874], [6.496, 10.843, 10.968], [5.902, 1.953, 8.716], [10.828, 7.797, 7.103], [8.699, 10.372, 8.571], [5.428, 1.543, 4.967], [8.86, 1.471, 3.311], [9.846, 2.126, 6.589], [1.371, 8.448, 9.81], [5.013, 5.367, 5.976], [3.053, 1.05, 10.224], [2.141, 2.039, 6.444], [1.381, 8.429, 1.967], [7.652, 7.312, 7.668]], "O": [[7.002, 3.299, 9.927], [3.41, 4.888, 1.368], [5.43, 4.019, 7.733], [10.573, 10.912, 9.021], [0.338, 1.675, 7.519], [2.661, 0.974, 8.091], [2.361, 3.764, 7.466], [10.141, 0.288, 4.538], [3.214, 8.092, 9.354], [4.946, 0.483, 9.84], [9.058, 0.321, 6.913], [10.704, 4.234, 9.457], [7.284, 0.471, 9.132], [3.415, 0.509, 1.006], [6.585, 1.458, 0.635], [8.459, 5.599, 3.884], [9.326, 6.603, 6.289], [6.298, 9.991, 1.641], [4.843, 2.134, 2.928], [5.393, 9.164, 10.61], [4.851, 5.819, 10.08], [5.151, 3.539, 5.052], [0.479, 6.838, 8.797], [1.936, 10.548, 9.752], [8.588, 2.768, 7.967], [10.865, 0.482, 0.569], [1.293, 11.042, 6.063], [5.426, 5.637, 3.833], [0.53, 4.2, 1.298], [8.39, 10.051, 10.681], [10.94, 9.478, 2.747], [0.695, 2.546, 4.993], [6.714, 6.4, 5.994], [3.758, 5.907, 7.548], [9.107, 3.141, 4.959], [8.289, 5.526, 8.46], [10.393, 9.23, 5.705], [8.139, 3.012, 2.351], [4.593, 10.974, 3.757], [1.757, 11.073, 3.358], [1.436, 8.392, 4.291], [9.383, 8.319, 8.41], [7.366, 0.692, 4.564], [5.836, 4.153, 1.417], [10.733, 2.295, 2.522], [8.323, 5.031, 0.068], [5.378, 8.277, 3.979], [0.886, 6.331, 6.256], [7.166, 7.374, 9.896], [10.582, 4.198, 6.803], [4.104, 2.785, 9.609], [3.489, 6.595, 5.144], [5.711, 7.899, 7.883], [1.777, 7.161, 0.203], [7.694, 9.367, 6.964], [1.005, 9.135, 7.816], [9.32, 2.692, 11.001], [3.342, 1.536, 4.967], [2.241, 2.539, 2.46], [0.464, 9.18, 0.289], [2.166, 4.889, 9.903], [6.829, 7.029, 1.795], [9.372, 7.865, 0.808], [11.171, 5.12, 4.092], [8.033, 8.671, 4.188], [1.4, 2.208, 10.694], [3.283, 8.97, 1.923], [5.579, 1.332, 6.883], [1.511, 6.515, 2.538], [8.77, 11.176, 2.129], [2.466, 4.554, 3.958]], "Ta": [[1.885, 5.319, 0.547], [0.994, 11.045, 8.107], [9.629, 5.027, 5.184], [7.221, 3.185, 0.735], [1.815, 6.449, 4.542], [11.02, 2.282, 0.495], [3.24, 0.968, 2.791], [8.806, 4.023, 9.363], [7.926, 6.86, 0.334], [0.865, 3.465, 3.399], [4.923, 9.453, 2.707], [0.445, 10.224, 4.496], [5.014, 7.709, 9.559], [4.006, 4.621, 8.872]]}}, "structure_relaxed_by_dft": {"cubic_cell_side_angstrom": 11.178, "positions_angstrom": {"Hf": [[0.796, 4.921, 8.133], [8.434, 10.174, 5.318], [9.801, 9.941, 0.964], [4.496, 4.133, 2.96], [6.99, 6.966, 3.859], [6.476, 10.823, 10.932], [5.887, 1.954, 8.683], [10.827, 7.779, 7.082], [8.695, 10.366, 8.56], [5.394, 1.514, 4.946], [8.807, 1.474, 3.291], [9.869, 2.129, 6.538], [1.346, 8.449, 9.791], [5.023, 5.337, 5.985], [3.06, 1.046, 10.194], [2.147, 2.047, 6.428], [1.364, 8.409, 1.97], [7.659, 7.306, 7.637]], "O": [[6.972, 3.319, 9.879], [3.385, 4.867, 1.372], [5.416, 4.0, 7.712], [10.575, 10.868, 9.026], [0.359, 1.689, 7.535], [2.678, 0.978, 8.059], [2.365, 3.771, 7.45], [10.11, 0.312, 4.507], [3.181, 8.047, 9.341], [4.943, 0.475, 9.794], [9.089, 0.325, 6.897], [10.709, 4.163, 9.499], [7.284, 0.506, 9.111], [3.428, 0.487, 0.984], [6.539, 1.474, 0.628], [8.504, 5.615, 3.795], [9.306, 6.626, 6.26], [6.291, 9.948, 1.617], [4.829, 2.123, 2.917], [5.386, 9.143, 10.523], [4.878, 5.818, 10.09], [5.104, 3.51, 5.048], [0.45, 6.815, 8.792], [1.957, 10.517, 9.726], [8.583, 2.753, 7.918], [10.792, 0.517, 0.563], [1.271, 11.037, 6.038], [5.438, 5.599, 3.844], [0.495, 4.194, 1.325], [8.362, 10.021, 10.651], [10.865, 9.441, 2.754], [0.638, 2.526, 5.022], [6.754, 6.324, 5.97], [3.777, 5.926, 7.575], [9.056, 3.152, 4.946], [8.317, 5.523, 8.435], [10.356, 9.211, 5.681], [8.116, 3.033, 2.339], [4.602, 10.918, 3.731], [1.77, 10.969, 3.317], [1.414, 8.347, 4.274], [9.389, 8.321, 8.377], [7.337, 0.696, 4.562], [5.807, 4.174, 1.42], [10.684, 2.282, 2.505], [8.292, 5.031, 0.061], [5.369, 8.227, 4.008], [0.902, 6.305, 6.263], [7.155, 7.369, 9.827], [10.553, 4.203, 6.8], [4.091, 2.778, 9.594], [3.484, 6.537, 5.151], [5.699, 7.847, 7.787], [1.712, 7.17, 0.213], [7.671, 9.367, 6.975], [1.019, 9.111, 7.784], [9.237, 2.672, 10.963], [3.305, 1.504, 4.927], [2.207, 2.491, 2.477], [0.47, 9.217, 0.304], [2.178, 4.905, 9.893], [6.789, 7.055, 1.781], [9.37, 7.83, 0.777], [11.152, 5.101, 4.119], [8.005, 8.652, 4.195], [1.419, 2.212, 10.688], [3.285, 8.895, 1.916], [5.522, 1.315, 6.863], [1.502, 6.475, 2.519], [8.717, 11.145, 2.118], [2.448, 4.515, 3.943]], "Ta": [[1.851, 5.328, 0.589], [1.012, 11.026, 8.078], [9.573, 5.032, 5.177], [7.189, 3.201, 0.723], [1.806, 6.41, 4.538], [10.971, 2.315, 0.465], [3.237, 0.934, 2.777], [8.792, 3.991, 9.325], [7.893, 6.859, 0.316], [0.829, 3.439, 3.402], [4.931, 9.377, 2.695], [0.42, 10.192, 4.474], [4.997, 7.684, 9.473], [4.007, 4.624, 8.89]]}}, "run_times": ["melt and quench on the learned potential PET-MAD-S 1.6, 6 runs (96 to 103 atoms): 4,277 to 9,391 s each on 4 vCPUs (AMD EPYC, Intel Xeon).", "r²SCAN+rVV10 relaxation in VASP, 6 runs (96 to 103 atoms): 281 to 1,161 s each on 16 vCPUs (AMD EPYC, Intel Xeon).", "r²SCAN response to a field in VASP, 4 runs (96 to 103 atoms): 1,291 to 2,095 s each on 16 vCPUs (AMD EPYC, Intel Xeon).", "r²SCAN+rVV10 force constants in VASP, 4 runs (96 to 103 atoms): 570 to 940 s each on 16 vCPUs (AMD EPYC, Intel Xeon).", "r²SCAN+rVV10 elastic constants in VASP, 6 runs (96 to 103 atoms): 937 to 2,119 s each on 16 vCPUs (AMD EPYC, Intel Xeon).", "HSE06 levels in VASP, 4 runs (96 to 103 atoms): 231 to 431 s each on 16 vCPUs (AMD EPYC, Intel Xeon).", "r²SCAN optical spectrum in VASP, 4 runs (96 to 103 atoms): 669 to 1,282 s each on 16 vCPUs (AMD EPYC, Intel Xeon)."]}